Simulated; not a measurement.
{"formula": "TiPd12In3", "space_group": "P4/mmm", "property": "orbital make-up of the electronic states", "method": {"name": "r²SCAN, with Löwdin's projections of the states", "program": "our DFT code", "known_error": "In our tests on 61 crystals, our DFT code and VASP agreed within 0.05 eV on a centre and 1 point on a share nine times in ten, but another choice of orbitals often changes a share by 10 to 60% of itself, and typically moves a centre by 0.1 eV, or by 0.3 for an early metal's d and 0.7 for a metal's p."}, "notes": ["Our DFT code projects the states on free atoms' orbitals, made orthogonal by Löwdin's method, and our own script averages over energy, so counts and shares are approximate.", "A shell's centre is the mean energy of the middle 80% of its filled states, over all its element's atoms, and its marks are the means around their 10% and 90% points. Its count includes its share of the bonds, so a formally empty shell has one too.", "Energies are from the Fermi level, and states are counted down to −12 eV, or −17 for Ti 3d, In 5s and In 5p. A shell may have gaps between its marks, so its centre is a mean and needn't be a level. Weight in a distant band can pull a mark far out, and the centre too.", "Densities of states are of both spins, and are converged to about 5%, except beside narrow peaks and in dips. Those at the Fermi level are averaged over about 0.1 eV, so beside a steep edge they take in its tail.", "The rest of the states lies in shells that aren't named, such as most elements' outer s, or in no orbital, as between the atoms. Most metals' empty p shells aren't projected on, so their neighbours' counts and shares take in part of that weight.", "These states are calculated without spin–orbit coupling, which would split In 5p."], "structure": {"cell": {"a": 3.964, "c": 15.968}, "sites": [["Ti", "1a", 0, 0, 0], ["Pd", "1c", 0.5, 0.5, 0], ["Pd", "1d", 0.5, 0.5, 0.5], ["Pd", "2h", 0.5, 0.5, 0.2442], ["Pd", "4i", 0, 0.5, 0.1171], ["Pd", "4i", 0, 0.5, 0.3727], ["In", "1b", 0, 0, 0.5], ["In", "2g", 0, 0, 0.2478]], "relaxed_in": "r²SCAN", "starting_structure": "a calculated one from the Alexandria database"}, "values": {"filled_shells": {"Ti 3d": {"electrons_per_atom": 2.6, "centre_eV": -2.44, "lower_mark_eV": -4.7, "upper_mark_eV": -0.4}, "Pd 4d": {"electrons_per_atom": 9.3, "centre_eV": -2.62, "lower_mark_eV": -4.5, "upper_mark_eV": -0.8}, "In 5s": {"electrons_per_atom": 1.1, "centre_eV": -5.8, "lower_mark_eV": -7.8, "upper_mark_eV": -0.6}, "In 5p": {"electrons_per_atom": 1.9, "centre_eV": -3.62, "lower_mark_eV": -5.7, "upper_mark_eV": -1.1}}, "states_at_the_fermi_level_per_eV_per_atom": 0.6, "mean_states_per_eV_per_atom_in_ranges_from_the_fermi_level": {"−1.5 to 0 eV": 1.23, "−0.3 to 0 eV": 0.92, "0 to 0.3 eV": 0.36, "0 to 1.5 eV": 0.42}, "shares_at_the_fermi_level_percent": {"Pd 4d": 71, "Ti 3d": 7, "In 5s": 5, "In 5p": 4, "the rest": 13}, "states_at_the_fermi_level_per_eV_per_atom_of_its_element": {"Ti 3d": 0.65, "Pd 4d": 0.57, "In 5s": 0.16, "In 5p": 0.14}}, "ground_state": {"method": "r²SCAN", "program": "our DFT code", "energy_above_hull_meV_per_atom": 16, "magnetic_order": "none"}, "notes_on_the_results": {"notes": ["Within 1.5 eV of the Fermi level the density of states, per eV and atom and averaged over about 0.1 eV, is highest (2.28) at the lower end of that range. Within 1.5 eV of the Fermi level it is lowest (0.16) at +0.80 eV."]}, "run_times": {"this_property": ["Our DFT code, r²SCAN single point with density of states (16 atoms, 243 k-points, 1,445-point k-mesh for the density of states): 31 s on 16 vCPUs (AMD EPYC)."]}}